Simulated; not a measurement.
{"material": "amorphous Ge₉Te₈₄S₇", "family": "infrared chalcogenide glasses", "design": {"base": "Te", "second": "Ge", "second_percent": 9, "third": "S", "third_percent": 7, "fourth": null, "fourth_percent": 0}, "nominal_atomic_percent": {"Ge": 9.0, "S": 7.0, "Te": 84.0}, "method": "One cell of this glass, which learned potentials quenched from the melt and DFT then relaxed. One cell's values scatter about the glass's. The melts were cooled under a load, which was chosen to bring six trial glasses near their measured densities. So fast a quench leaves more disorder than a real glass has, and the composition may really crystallise or unmix. VASP then calculated the cells in r²SCAN+rVV10 at one k-point, without spin. A cell counts as relaxed if no force is over 0.15 eV/Å. A learned potential proposes how the ions follow a strain or a field, and directions in which it slides are pinned. That can leave one cell's modulus a fifth too high. The moduli are Voigt's averages, an upper bound. Neighbours are counted within 0.4 Å of the sum of their covalent radii but not across four-membered rings, and their means are over the atoms. The mean bond length averages each kind of bond's median. The formation energy is from the elements' crystals and molecules, whose runs had their own cutoff and k-meshes, with no correction. The electrons' responses are plain r²SCAN's. The spectrum is of independent electrons on a finer mesh, with the empty bands raised by HSE06's shift. Tauc's line is fitted where α is 100,000 to 400,000 per cm. The index is at 1550 nm, from that spectrum alone. The index leaves out the defects' absorption, below the Tauc gap or under 0.25 eV in r²SCAN. A nearly gapless cell's index can be a fifth from the others'.", "check_against_measurements": {"summary": "Against measurements on chalcogenide films and glasses, this method's mean error, and its root-mean-square error in a change, were: density 3% low and 4% (32 cases, and 1 with no value); Young's modulus 14% low and 20% (32 cases); index 7% high and 11% (18 cases); dielectric constant κ 4% high and 24% (8 cases, and 2 with no value); Tauc gap 22% low and 29% (27 cases). Over amorphous materials of all sorts, they were 1% high and 2% for 50 bond lengths, and 1% high and 13% for 53 coordination numbers. Between like materials the Tauc gap did no better than predicting no change. There were too few cases to judge dielectric constant κ. No formation energy or thermal conductivity was compared.", "properties": {"density": {"bar": "met", "least_change_taken_as_resolved": "10%"}, "Young's modulus": {"bar": "missed, with an error in a change of 20%, against a bar of 13% and 44% for predicting no change", "least_change_taken_as_resolved": "22%"}, "refractive index": {"bar": "missed, with an error in a change of 11%, against a bar of 3.5% and 22% for predicting no change", "least_change_taken_as_resolved": "13%"}, "mean bond length": {"bar": "missed, with an error in a change of 2.7% among films, against a bar of 2% and 22% for predicting no change", "least_change_taken_as_resolved": "4%"}, "mean coordination number": {"bar": "missed, with an error in a change of 13% (15% among films), against a bar of 10% and 69% for predicting no change", "least_change_taken_as_resolved": "17%"}}, "failed": {"Tauc gap, between like materials": "an error in a change of 29%, against a bar of 9% and 24% for predicting no change"}}, "atoms_in_the_cell": {"Ge": 9, "S": 7, "Te": 84}, "density_g_per_cm3": 5.497, "youngs_modulus_gpa": 17.546, "mean_coordination": 2.44, "mean_bond_length_angstrom": 2.746, "formation_energy_ev_per_atom": 0.082, "bulk_modulus_gpa": 15.55, "shear_modulus_gpa": 6.687, "failures": [], "structure_from_the_learned_potential": {"cubic_cell_side_angstrom": 15.029, "positions_angstrom": {"Ge": [[2.514, 9.743, 5.614], [9.744, 14.133, 11.32], [11.35, 8.711, 5.929], [12.542, 12.367, 9.944], [9.573, 12.653, 14.477], [13.76, 8.139, 6.295], [14.768, 11.29, 7.17], [11.646, 9.937, 14.752], [14.427, 11.112, 12.612]], "S": [[11.035, 13.972, 9.495], [14.152, 12.988, 8.474], [9.48, 12.139, 12.3], [1.953, 11.458, 7.02], [11.636, 12.134, 0.139], [14.318, 9.326, 8.111], [13.313, 12.94, 11.949]], "Te": [[6.021, 7.897, 0.127], [8.206, 3.498, 15.019], [5.676, 11.657, 12.269], [1.024, 3.039, 7.628], [10.242, 6.349, 6.406], [2.07, 13.502, 11.468], [4.201, 13.742, 4.426], [4.112, 9.535, 9.099], [13.629, 1.081, 5.992], [2.358, 4.362, 1.605], [4.953, 7.422, 3.93], [2.682, 7.707, 7.705], [6.148, 1.656, 6.118], [11.558, 3.305, 3.661], [8.081, 4.545, 12.201], [12.905, 8.765, 1.648], [5.846, 12.813, 6.714], [9.268, 1.606, 3.331], [6.11, 8.447, 12.45], [4.934, 2.664, 2.573], [10.508, 9.761, 3.676], [11.774, 13.991, 5.919], [10.671, 14.176, 3.364], [0.289, 8.652, 0.161], [1.466, 4.754, 12.9], [9.08, 0.111, 15.002], [13.572, 5.694, 9.978], [5.319, 3.764, 11.885], [4.116, 11.435, 14.63], [4.6, 14.023, 0.396], [1.681, 1.125, 14.313], [13.709, 14.696, 2.497], [3.88, 6.129, 14.239], [0.114, 9.176, 4.304], [8.937, 8.631, 12.147], [3.242, 3.976, 6.171], [13.541, 5.75, 3.049], [5.959, 14.509, 12.659], [5.593, 2.675, 9.338], [1.433, 10.593, 11.076], [11.258, 10.09, 9.799], [0.914, 6.875, 11.233], [9.345, 8.652, 14.901], [11.084, 5.53, 12.574], [7.431, 14.762, 10.225], [7.466, 8.294, 6.231], [12.321, 2.304, 8.124], [5.333, 2.507, 14.842], [14.741, 1.431, 10.249], [2.272, 1.44, 11.332], [1.451, 0.216, 2.125], [10.708, 0.945, 12.876], [0.881, 5.696, 4.481], [6.983, 4.265, 5.814], [8.143, 8.241, 3.352], [13.953, 0.783, 13.749], [0.249, 11.506, 15.009], [12.72, 9.123, 12.51], [7.337, 11.814, 9.249], [13.222, 3.474, 11.628], [7.9, 11.303, 0.935], [10.964, 4.568, 0.104], [7.398, 4.246, 2.946], [14.448, 5.638, 6.92], [8.519, 0.372, 6.912], [6.933, 13.738, 2.028], [5.433, 10.001, 5.2], [9.804, 2.888, 7.201], [6.874, 8.929, 9.078], [1.864, 14.657, 5.619], [3.089, 11.065, 3.081], [9.991, 5.792, 3.389], [2.894, 0.492, 8.035], [14.927, 5.364, 0.37], [7.782, 5.353, 9.384], [1.168, 2.706, 3.539], [2.979, 8.345, 2.187], [12.875, 1.938, 1.08], [2.858, 8.559, 12.973], [4.338, 5.157, 8.422], [13.689, 11.576, 4.803], [10.291, 10.686, 7.268], [10.079, 6.869, 9.349], [3.902, 13.255, 9.383]]}}, "structure_relaxed_by_dft": {"cubic_cell_side_angstrom": 15.187, "positions_angstrom": {"Ge": [[2.604, 10.083, 5.522], [9.97, 14.163, 11.446], [11.506, 8.857, 6.152], [12.781, 12.391, 10.096], [9.657, 12.763, 14.626], [13.933, 8.193, 6.476], [15.04, 11.31, 7.318], [11.872, 10.159, 14.808], [14.772, 11.298, 12.74]], "S": [[11.218, 13.943, 9.592], [14.39, 13.018, 8.61], [9.603, 12.192, 12.439], [2.073, 11.576, 7.135], [11.754, 12.336, 0.12], [14.715, 9.304, 8.272], [13.501, 13.031, 12.107]], "Te": [[6.187, 7.544, 0.766], [8.685, 3.654, 0.054], [5.556, 11.651, 12.176], [0.89, 3.307, 7.959], [10.197, 6.546, 6.528], [2.294, 14.191, 11.801], [3.968, 13.888, 4.495], [3.841, 8.912, 9.265], [13.336, 1.172, 6.055], [2.31, 4.421, 1.752], [5.102, 7.761, 3.496], [3.241, 7.808, 6.842], [6.366, 1.4, 5.234], [11.737, 3.647, 3.353], [8.04, 4.645, 12.54], [13.111, 9.138, 1.678], [5.974, 12.839, 6.966], [9.313, 1.92, 3.285], [6.478, 7.212, 12.98], [4.939, 3.038, 2.51], [10.799, 10.029, 3.889], [11.792, 14.082, 5.908], [10.588, 14.557, 3.384], [0.328, 8.863, 0.163], [1.486, 5.131, 13.159], [9.196, 0.075, 15.166], [13.499, 5.654, 10.456], [5.077, 2.861, 12.079], [4.134, 11.277, 14.554], [4.693, 13.977, 0.391], [1.697, 1.114, 14.681], [13.693, 14.938, 2.548], [3.85, 6.408, 14.54], [0.182, 9.16, 4.429], [8.626, 8.913, 12.274], [3.153, 3.892, 6.307], [13.598, 6.043, 3.099], [6.251, 14.292, 12.887], [5.793, 2.68, 9.398], [1.565, 10.942, 11.109], [11.564, 10.072, 10.053], [0.732, 7.054, 11.35], [9.628, 8.798, 14.861], [10.821, 5.413, 12.264], [7.671, 14.942, 10.457], [7.531, 8.628, 6.261], [12.089, 2.216, 8.307], [5.872, 2.351, 0.028], [14.732, 1.504, 10.008], [2.443, 1.772, 11.536], [1.345, 0.108, 2.129], [10.926, 0.792, 13.049], [0.687, 5.475, 4.631], [6.721, 4.161, 5.747], [8.383, 8.662, 3.542], [14.199, 0.661, 13.909], [0.369, 11.758, 15.154], [13.119, 9.223, 12.708], [7.287, 11.825, 9.332], [13.802, 3.211, 11.938], [8.026, 11.349, 0.908], [11.44, 4.774, 14.922], [7.591, 4.626, 3.073], [14.224, 5.544, 6.975], [8.19, 0.342, 7.071], [6.956, 13.719, 2.027], [5.656, 10.489, 5.172], [9.573, 2.813, 7.136], [6.634, 9.073, 9.271], [1.758, 14.909, 5.835], [2.946, 11.323, 3.121], [10.098, 6.059, 3.346], [3.293, 0.698, 7.966], [15.033, 5.654, 0.393], [7.815, 5.454, 9.555], [1.142, 2.628, 3.599], [2.668, 8.499, 2.221], [13.006, 1.969, 0.947], [2.93, 9.003, 12.844], [4.467, 4.999, 8.526], [13.943, 11.585, 4.943], [10.523, 10.815, 7.542], [10.066, 7.043, 9.394], [3.862, 13.67, 9.54]]}}, "run_times": ["melt and quench on a learned NEP in LAMMPS, and an anneal on PET-MAD-S 1.6, 6 runs (100 atoms): 689 to 993 s each on 4 vCPUs (AMD EPYC, Intel Xeon).", "r²SCAN+rVV10 relaxation in VASP, 6 runs (100 atoms): 852 to 3,735 s each on 16 vCPUs (AMD EPYC, Intel Xeon).", "r²SCAN response to a field in VASP, with no result, 3 runs: 124 to 209 s each on 16 vCPUs (AMD EPYC, Intel Xeon).", "r²SCAN+rVV10 elastic constants in VASP, 6 runs (100 atoms): 1,126 to 2,383 s each on 16 vCPUs (AMD EPYC).", "HSE06 levels in VASP, 4 runs (100 atoms): 216 to 411 s each on 16 vCPUs (AMD EPYC).", "r²SCAN optical spectrum in VASP, 4 runs (100 atoms): 764 to 1,092 s each on 16 vCPUs (AMD EPYC).", "r²SCAN response to a field in VASP (100 atoms): 3,702 s on 16 vCPUs (AMD EPYC).", "r²SCAN+rVV10 force constants in VASP (100 atoms): 645 s on 16 vCPUs (Intel Xeon)."]}